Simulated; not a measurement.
{"formula": "Zn3Al5", "space_group": "P4/mmm", "property": "surface energy and work function", "of": {"face": "(0 0 1)", "terminations": ["Zn, with Zn at 1.84 Å and Zn at 3.68 Å beneath it as cut", "Al, with Al at 2.02 Å, Al at 4.01 Å, Al at 6.00 Å and Al at 8.02 Å beneath it as cut"]}, "method": {"name": "r²SCAN on a slab", "program": "dft", "known_error": "In our r²SCAN tests, work functions were 0.2 eV too low on average and up to 0.7 (37 faces of 16 crystals), and five elements' mean surface energies within 21% of measurement; compounds' are untested."}, "notes": ["The surface stress is rough: in our test on one face of a metal, it went from 0.8 to 1.9 N/m with the mesh and the thickness.", "The cut breaks 50.6 Zn–Al (2.77 Å) bonds per nm², for the two new faces together.", "The slab's two sides differ, so its energy and stress are their means, and any pair of numbers is in the order of the terminations.", "The slab is bare and stoichiometric. A learned potential (PET-OMat) chose its cut and starting positions, from which r²SCAN relaxed it, with its middle held. A reconstruction may have been missed, and no other thickness was tried."], "caution": "Some of these results are doubtful; see the notes after them.", "values": {"mean_surface_energy_J_per_m2": 1.06, "work_function_eV": [4.44, 4.34], "mean_tensile_surface_stress_averaged_over_directions_N_per_m": 1.8, "outer_atoms_move_out_from_slab_middle_A": [{"Zn": -0.02}, {"Al": 0.04}]}, "structure": {"cell": {"a": 2.812, "c": 15.545}, "sites": [["Zn", "1a", 0, 0, 0], ["Zn", "2h", 0.5, 0.5, 0.1183], ["Al", "1b", 0, 0, 0.5], ["Al", "2g", 0, 0, 0.242], ["Al", "2h", 0.5, 0.5, 0.3721]], "relaxed_in": "r²SCAN", "starting_structure": "a calculated one from the Alexandria database", "slab": {"atoms": 8, "thickness_A": 15.5, "surface_cell": {"a": 2.81, "b": 2.81, "gamma": 90.0}}}, "ground_state": {"method": "r²SCAN", "program": "dft", "energy_above_hull_meV_per_atom": 17, "magnetic_order": "none"}, "notes_on_the_results": {"notes": ["The final run, on a finer mesh than the relaxation's, leaves forces of up to 0.12 eV/Å, so the moves are rough.", "Another cut of this face gives 1.07 J/m², as the mean of its two sides.", "Another cut of this face gives 1.03 J/m²."]}, "run_times": {"this_property": ["The learned potential PET-OMat, first guess at the structure, which DFT may not use (8 atoms): 12 s on 4 vCPUs (AMD EPYC).", "The learned potential PET-OMat, screening and relaxations of candidate slabs, 3 runs (at most 112 atoms): from 30 s (1 face) to 2.9 min (15 faces) on 16 vCPUs (AMD EPYC), summing to 4.3 min.", "r²SCAN relaxation in a fixed cell, 4 runs (cell with vacuum): from 24 s (16 atoms, 91 k-points, 4 steps) to 59 s (40 atoms, 26 k-points, 4 steps) on 16 vCPUs (Intel Xeon), summing to 3.0 min.", "r²SCAN relaxation in a fixed cell, 2 runs (8 atoms, 169 k-points, cell with vacuum): 17 s (4 steps) and 19 s (5 steps) on 4 vCPUs (Intel Xeon).", "r²SCAN single point, 6 runs: from 30 s (16 atoms, 1,000 k-points) to 1.7 min (40 atoms, 60 k-points, cell with vacuum) on 16 vCPUs (Intel Xeon), summing to 5.9 min.", "r²SCAN single point, 4 runs (8 atoms): from 19 s (400 k-points, cell with vacuum) to 40 s (1,920 k-points) on 4 vCPUs (Intel Xeon), summing to 1.7 min.", "Together these used 3.7 vCPU-hours.", "These runs were for 6 cuts of its faces together."]}}